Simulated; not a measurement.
{"formula": "AgCuCr4Se8", "space_group": "F-43m", "property": "relaxed structure and formation energy", "method": {"name": "r²SCAN", "program": "dft", "known_error": "On magnetic metals in our tests, it missed measured formation enthalpies by 0.08 eV per atom and volumes by 2% on average. Its competing phases and elements may have used any of our builds. Put on one zero, their energies agreed within 0.13 meV per atom in nine of ten, but about one magnetic run in fifty ended in another state."}, "notes": ["A learned potential took the relaxation's first steps, and DFT finished it. No distortion of lower symmetry was looked for, except any that an order of spins or orbitals brings, so the crystal may be unstable against one.", "The hull is built from a list of measured and predicted phases of these elements, in the same method. Most of those were relaxed by a learned potential and then loosely by DFT, which in a few left the potential's cell as it was.", "In our tests the cohesive energies of 22 transition metals missed by 0.4 eV per atom on average, and a compound carries its elements' errors in proportion.", "The states at the Fermi level are averaged over about 0.1 eV.", "A label such as Se1 counts that element's sites, in the structure's order.", "Our list of phases has no other structure of this formula, so none was compared.", "Without a U, r²SCAN can turn an insulating sulfide or selenide with moments into a metal, as r²SCAN did GaV₄S₈ in our tests, though most such metals had no gap in HSE06 either.", "r²SCAN can give a metal moments that are too large, or that the real one lacks, and can choose the wrong order."], "values": {"formation_energy_eV_per_atom": -0.673, "energy_above_hull_meV_per_atom": 8, "cohesive_energy_eV_per_atom": 3.6, "band_gap_eV": 0.0, "states_at_fermi_level_per_eV_per_atom": 0.37, "unenhanced_sommerfeld_coefficient_mJ_per_K2_per_mol_of_atoms": 0.87, "density_g_per_cm3": 5.76, "volume_Å3_per_atom": 20.83, "magnetic_order": "ferromagnetic", "kind_of_order_is_decided_in_this_method": true, "net_moment_μB_per_formula_unit": 10.67, "dimensions_of_bonding": 3, "is_polar": false, "nearest_neighbours_Å": {"Cu–Se": 2.41, "Cr–Se": 2.51, "Ag–Se": 2.52}, "neighbours": {"Ag": "4 Se at 2.52 Å [AgSe₄ tetrahedron]", "Cu": "4 Se at 2.41 Å [CuSe₄ tetrahedron]", "Cr": "6 Se (3 at 2.51 and 3 at 2.55 Å) [CrSe₆ octahedron, angles 83 to 95°]", "Se1": "1 Cu at 2.41 Å and 3 Cr at 2.55 Å", "Se2": "3 Cr at 2.51 Å and 1 Ag at 2.52 Å"}, "shortest_distances_of_other_pairs_Å": {"Cr–Cr": 3.7}, "lowest_mixture_of_other_formulas": [{"formula": "AgCr2Se4", "space_group": "Fd-3m", "share_of_atoms": 0.5, "formation_energy_eV_per_atom": -0.652, "structure_is_by_analogy": true}, {"formula": "CuCr2Se4", "space_group": "Fd-3m", "share_of_atoms": 0.5, "formation_energy_eV_per_atom": -0.709, "structure_is_from": "the Materials Project"}], "energy_above_that_mixture_meV_per_atom": 8}, "structure": {"cell": {"a": 10.527}, "sites": [["Ag", "4a", 0, 0, 0], ["Cu", "4c", 0.25, 0.25, 0.25], ["Cr", "16e", 0.6241, 0.6241, 0.6241], ["Se", "16e", 0.3824, 0.3824, 0.3824], ["Se", "16e", 0.8618, 0.8618, 0.8618]], "relaxed_in": "r²SCAN", "before_relaxation": {"source": "a guess, made by putting other elements into another crystal's structure, and relaxing or resizing it with learned potentials", "space_group": "F-43m", "cell": {"a": 10.548}, "sites": [["Ag", "4a", 0, 0, 0], ["Cu", "4c", 0.25, 0.25, 0.25], ["Cr", "16e", 0.6239, 0.6239, 0.6239], ["Se", "16e", 0.3823, 0.3823, 0.3823], ["Se", "16e", 0.8616, 0.8616, 0.8616]]}}, "notes_on_the_results": {"notes": ["Through its 4 Se, Ag shares corners with 12 Cr. Through its 4 Se, Cu shares corners with 12 Cr. Through its 6 Se, Cr shares edges with 6 Cr, and corners with 3 Ag and 3 Cu.", "The formation energy is relative to fcc Ag, fcc Cu, antiferromagnetic bcc Cr and trigonal Se.", "The relaxed crystal is itself among the listed phases, one built by analogy with a form of CuZnCr₄Se₈.", "Its Fermi level lies about 0.6 eV below a gap of about 0.5 eV, with 2 holes between them for every 14 atoms."]}, "run_times": {"relaxation_and_ground_state": ["The learned potential PET-OMat, first guess at the structure, which DFT may not use (14 atoms): 8 s on 4 vCPUs (Intel Xeon).", "r²SCAN single point, 3 runs (14 atoms): from 18 s (6×6×6 k-mesh, light settings) to 36 s (6×6×6 k-mesh, spin-polarised, light settings) on 4 vCPUs (AMD EPYC), summing to 74 s.", "r²SCAN single point, 7 runs (spin-polarised): from 16 s (14 atoms, 7×7×7 k-mesh) to 50 s (28 atoms, 108 k-points, light settings) on 16 vCPUs (AMD EPYC), summing to 4.1 min.", "r²SCAN relaxation, 2 runs (spin-polarised, 5 steps): 20 s (14 atoms, 5×5×5 k-mesh) and 43 s (28 atoms, 64 k-points) on 16 vCPUs (AMD EPYC).", "r²SCAN single point with band energies (14 atoms, 7×7×7 k-mesh, bands at 47 k-points, spin-polarised): 33 s on 16 vCPUs (AMD EPYC).", "Together these used 97 vCPU-minutes."]}}